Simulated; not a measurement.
{"formula": "Zr2FeCo3", "space_group": "R-3m", "property": "optical response and colour of a metal", "method": {"name": "r²SCAN", "program": "dft", "known_error": "In our tests on 21 metals, its reflectance near 633 nm missed the measured one by 4 percentage points in the median, but by 19 to 28 in copper, TiN and AuAl₂, and in an earlier test by 38 in VN."}, "notes": ["The spectrum is that of independent particles, without local fields or spin–orbit coupling. The free electrons' damping isn't calculated, but taken as 0.1 eV. The transitions between bands are smeared by 0.1 eV, and their lifetimes, which would smooth peaks and dips, are left out.", "A reflectance is a flat surface's at normal incidence, and the colour is that of its mirror reflection in daylight. They and ε are means over polarisations. The film is free-standing and has that mean ε, and the sunlight is AM1.5G. The sphere is far smaller than the wavelength, and a value for a range is a mean over photon energy. The dip is the lowest clear local minimum from 390 to 750 nm, and its place is only rough.", "These are the figures of the magnetic order that is given, and can change much with that order. The plasma energy and colour can be far off if the moments are false.", "The lowest plasmon is taken as the first energy at which ε₁ rises through zero with an ε₂ under 2, or under 5 if that zero is sharp. The strongest peak of energy loss can lie far higher. Over 8 eV ε₁ often grazes zero, so the plasmon can be many eV wide, and another zero could have counted. Its energy hasn't been tested against measurement.", "The remaining notes are on the crystal's structure and ground state.", "r²SCAN puts the magnetic metals Cr, Fe and Co too low in energy beside many of their compounds, so one that has been made can seem unstable, most of all where that element is among its competing phases.", "r²SCAN can give a metal moments that are too large, or that the real one lacks, and can choose the wrong order."], "values": {"unscreened_plasma_energy_of_free_electrons_eV": 3.19, "least_unscreened_plasma_energy_over_polarisations_eV": 3.1, "polarisation_of_plasmon_and_onset": "none, as they are those of the mean ε", "lowest_plasmon_eV": 16.54, "interband_onset_eV": null, "reflectance_percent": {"450 nm": 57, "550 nm": 60, "633 nm": 58, "650 nm": 59}, "permittivity_at_633_nm": {"ε1": 1.4, "ε2": 28}, "dip_in_reflectance": {"wavelength_nm": 410, "reflectance_percent": 57}, "interband_ε2": {"0.5 eV": 62, "0.75 eV": 47, "1 eV": 42, "1.25 eV": 38, "1.5 eV": 39, "2 eV": 28, "3 eV": 20, "5 eV": 8.3}, "colour_CIELAB": {"L*": 81, "a*": -2, "b*": 2, "C*": 2}, "sunlight_absorbed_by_an_opaque_piece_percent": 39, "daylight_through_a_10_nm_film_percent": 15, "width_of_hyperbolic_range_eV": 0.0, "absorption_of_a_small_sphere_in_water_um2_per_um3": {"400 to 700 nm": 11, "700 to 1350 nm": 3.6}, "mean_interband_ε2_from_800_to_2500_nm": 44}, "structure": {"cell": {"a": 5.003, "c": 11.851}, "sites": [["Zr", "6c", 0, 0, 0.3735], ["Fe", "3a", 0, 0, 0], ["Co", "9d", 0.5, 0, 0.5]], "relaxed_in": "r²SCAN", "starting_structure": "a calculated one from the Materials Project"}, "ground_state": {"method": "r²SCAN", "program": "dft", "energy_above_hull_meV_per_atom": 68, "magnetic_order": "ferromagnetic"}, "notes_on_the_results": {"notes": ["The free electrons' plasma energy is 3.19 eV (3.1 across c and 3.4 along c). The mean ε₁ first rises through zero at 0.59 eV, but with an ε₂ of 61 that is too damped to count as a plasmon. The lowest zero that is sharp, or has little loss, is the plasmon at 16.54 eV.", "The mean ε₂ of the transitions between bands is already over 1 at 0.3 eV, the lowest energy that is looked at, so no onset is given. A clear window, in which it stays under 1 just above the plasmon, is looked for only where the plasmon lies under 5 eV.", "At 633 nm, depending on the polarisation, it reflects 57% across c and 60% along c, a contrast of 2 points by the unrounded values.", "The absorption of a small sphere of it in water has no strong, clear peak between 0.5 and 5 eV, but rises to 63 μm² per μm³ by 5 eV. The sphere's plasmon needs ε₁ near −3.5 and a small ε₂.", "From 0.56 eV to 0.64 eV, ε₁ is negative for one polarisation and positive for another. But to count as hyperbolic it has to be larger in size than ε₂ in both, and no such range is 0.05 eV wide. Within that stretch it comes nearest at 0.60 eV, where ε is 1.7 + 61i across c and −1.8 + 59i along c."]}, "run_times": {"this_property": ["r²SCAN single point with independent-particle optics (6 atoms, 10×10×10 k-mesh, 108 bands, k·p interpolation between the k-points, spin-polarised): 4.6 min on 4 vCPUs (Intel Xeon)."]}}